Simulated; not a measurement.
{"material": "amorphous Si₁O₁.₄₅N₀.₃₆ on GaN", "family": "amorphous insulators on GaN and silicon carbide", "design": {"channel": "GaN", "host": "Si", "guest": null, "share": 0.3, "nitrogen": 0.2}, "what": "one cell of amorphous Si₁O₁.₄₅N₀.₃₆", "formula": "N16O62Si43", "method": "Quenched from the melt with the learned potential PET-MAD, which also gave the vibrations, and relaxed with its cell in r²SCAN (our DFT code). The gap with vibrations is from one snapshot, so its difference from the gap at rest is noisy. A gap is at Γ. It passes over one filled level for every 20 anions, and up to as many empty ones that are spread over fewer than ten atoms. The optical permittivity is from r²SCAN in VASP.", "check_against_measurements": {"summary": "Barriers for holes were compared with 18 photoemission values from three groups, mostly of simple oxides on GaN. A change of insulator within one group's values was 0.63 eV off, against 1.03 eV for predicting no change, but among the metal oxides alone it was hardly better than predicting no change. Barriers for electrons failed the same check (1.6 eV off, no better than no change), and oxynitrides, the interface's own dipole and the other properties are unchecked.", "properties": {"barrier for holes": {"bar": "missed, with an error in a change of 0.63 eV, where 0.5 was allowed and predicting no change gives 1.03", "least_change_taken_as_resolved": "0.65 eV"}}, "failed": {"barrier for electrons": "an error in a change of 1.63 eV, against a bar of 0.50 and 1.60 for predicting no change"}}, "known_limit": "Against 12 measured cases on GaN and SiC, ten of this method's conduction edges were within about 0.8 eV, as often high as low. MgO's was about 3 eV too low, and that of an oxide of Al and Ti 1.5 eV too high. So a change in the barrier for electrons between insulators was no better than predicting none.", "caveats": ["By our own rule, a cell is partly crystallised if its cations' strongest Bragg peak is over half a perfect crystal's. Glassy ones have 0.15 to 0.4 of it, and some lie between.", "The hybrid's gaps of these glasses can miss those of real films by about 2 eV either way. Silica's is 9.9 eV against a measured 8.9 (Afanas'ev and Stesmans, 2000), and MgO's barriers on GaN are 2.3 eV for holes and 0.1 for electrons, against a measured 1.2 and 2.8 (Supardan and colleagues, 2019)."], "quench_ps": 13.8, "partly_crystallised": false, "density_g_cm3": 2.554, "optical_permittivity_zz": 2.579, "gap_ev": {"r2scan": 4.561, "hse06": 5.527, "dielectric_dependent_pbe0": 7.582, "dielectric_dependent_pbe0_with_vibrations": 7.037}, "cations": {"Si": {"anions_around": 4.023, "median_bond_angstrom": 1.635}}, "largest_force_left_ev_angstrom": 0.025, "structure_from_learned_potential": {"lattice_angstrom": [[11.648, 0.0, 0.0], [0.0, 11.648, 0.0], [0.0, 0.0, 11.648]], "sites_fractional": [["Si", 0.3857, 0.3211, 0.6188], ["Si", 0.5434, 0.3037, 0.4296], ["N", 0.0409, 0.3897, 0.8981], ["Si", 0.7155, 0.1436, 0.5538], ["N", 0.6015, 0.0607, 0.2882], ["N", 0.9656, 0.7915, 0.3492], ["O", 0.7507, 0.8863, 0.0304], ["Si", 0.8875, 0.4618, 0.1886], ["Si", 0.029, 0.5372, 0.8667], ["O", 0.9543, 0.2131, 0.3231], ["Si", 0.6171, 0.928, 0.3261], ["O", 0.7659, 0.9442, 0.8194], ["Si", 0.6184, 0.9014, 0.0679], ["N", 0.9616, 0.8358, 0.9354], ["N", 0.5876, 0.8426, 0.6842], ["O", 0.5378, 0.8859, 0.4366], ["Si", 0.0543, 0.2956, 0.7855], ["O", 0.3642, 0.6654, 0.0004], ["O", 0.6925, 0.4927, 0.9112], ["Si", 0.9052, 0.2134, 0.1926], ["O", 0.7283, 0.2299, 0.6629], ["O", 0.1328, 0.9355, 0.7411], ["O", 0.3025, 0.0704, 0.781], ["O", 0.2824, 0.5794, 0.8171], ["O", 0.402, 0.2987, 0.1301], ["Si", 0.4929, 0.7119, 0.9729], ["O", 0.2398, 0.1392, 0.1334], ["O", 0.9405, 0.5081, 0.3083], ["Si", 0.3087, 0.2202, 0.3925], ["O", 0.5345, 0.2418, 0.9568], ["O", 0.2525, 0.5583, 0.5944], ["Si", 0.06, 0.354, 0.0372], ["Si", 0.9733, 0.7308, 0.4878], ["O", 0.9033, 0.0527, 0.9601], ["O", 0.2643, 0.7834, 0.612], ["Si", 0.7686, 0.5425, 0.7987], ["O", 0.8922, 0.5765, 0.8571], ["O", 0.841, 0.1142, 0.4966], ["Si", 0.6372, 0.7082, 0.1992], ["Si", 0.9328, 0.2133, 0.4608], ["O", 0.7476, 0.8963, 0.3683], ["O", 0.3126, 0.7046, 0.2104], ["O", 0.876, 0.3292, 0.5221], ["Si", 0.2411, 0.6536, 0.9253], ["N", 0.1079, 0.8333, 0.1403], ["Si", 0.2468, 0.8259, 0.2001], ["O", 0.2445, 0.2932, 0.2913], ["Si", 0.4261, 0.078, 0.7172], ["O", 0.6898, 0.6359, 0.7307], ["O", 0.4907, 0.3717, 0.5388], ["N", 0.2794, 0.2776, 0.5223], ["N", 0.136, 0.3585, 0.6838], ["O", 0.0571, 0.0063, 0.3209], ["Si", 0.8513, 0.922, 0.9337], ["O", 0.1679, 0.9757, 0.5311], ["Si", 0.0266, 0.114, 0.9726], ["O", 0.4444, 0.2269, 0.3716], ["O", 0.2004, 0.7884, 0.9276], ["O", 0.0934, 0.399, 0.4474], ["Si", 0.3335, 0.6672, 0.5692], ["Si", 0.5169, 0.4913, 0.2542], ["Si", 0.6518, 0.9644, 0.7445], ["Si", 0.5283, 0.3042, 0.0809], ["O", 0.4642, 0.6629, 0.6241], ["Si", 0.5172, 0.1014, 0.945], ["Si", 0.2767, 0.0313, 0.0565], ["O", 0.5697, 0.6149, 0.2773], ["O", 0.088, 0.5571, 0.7444], ["O", 0.5616, 0.4464, 0.1059], ["O", 0.836, 0.3343, 0.1942], ["N", 0.2033, 0.8582, 0.335], ["O", 0.6273, 0.2479, 0.1548], ["O", 0.1947, 0.3544, 0.075], ["N", 0.1492, 0.0024, 0.9721], ["O", 0.0327, 0.6073, 0.4866], ["N", 0.0915, 0.1634, 0.847], ["O", 0.9272, 0.2684, 0.737], ["O", 0.7655, 0.7058, 0.2548], ["O", 0.3885, 0.0742, 0.9872], ["O", 0.0579, 0.1983, 0.522], ["Si", 0.82, 0.7801, 0.3597], ["N", 0.5406, 0.0456, 0.8135], ["Si", 0.6715, 0.5322, 0.0406], ["Si", 0.0889, 0.8492, 0.9915], ["Si", 0.2205, 0.4929, 0.7159], ["O", 0.8074, 0.1158, 0.1715], ["O", 0.6047, 0.0472, 0.0514], ["O", 0.6494, 0.223, 0.4598], ["Si", 0.2989, 0.6087, 0.3107], ["O", 0.116, 0.5957, 0.9645], ["O", 0.3201, 0.9216, 0.129], ["O", 0.7808, 0.5277, 0.1247], ["O", 0.4438, 0.208, 0.6773], ["O", 0.5185, 0.8505, 0.9848], ["O", 0.5128, 0.6789, 0.8423], ["O", 0.7883, 0.4443, 0.7042], ["O", 0.4268, 0.9907, 0.6082], ["O", 0.2725, 0.0885, 0.3729], ["Si", 0.2681, 0.2728, 0.1576], ["Si", 0.0587, 0.5165, 0.3865], ["O", 0.3808, 0.5012, 0.2651], ["N", 0.5918, 0.846, 0.2025], ["Si", 0.0615, 0.87, 0.2769], ["N", 0.6544, 0.0237, 0.6056], ["Si", 0.5472, 0.9278, 0.5682], ["O", 0.9971, 0.4564, 0.1057], ["Si", 0.5645, 0.7025, 0.7158], ["Si", 0.8309, 0.3232, 0.6559], ["Si", 0.173, 0.0422, 0.8196], ["Si", 0.1536, 0.8694, 0.619], ["N", 0.6074, 0.6608, 0.0598], ["N", 0.0048, 0.2182, 0.0779], ["O", 0.3433, 0.4071, 0.7161], ["O", 0.3482, 0.6595, 0.4296], ["O", 0.5791, 0.3988, 0.3324], ["Si", 0.1799, 0.9902, 0.3948], ["O", 0.1682, 0.5624, 0.3123], ["O", 0.8317, 0.7203, 0.4883], ["Si", 0.139, 0.3115, 0.5472], ["Si", 0.6686, 0.1206, 0.1859], ["O", 0.0342, 0.8042, 0.5872]]}, "structure_after_r2scan": {"lattice_angstrom": [[11.407, 0.016, -0.133], [0.016, 11.951, -0.038], [-0.133, -0.038, 11.56]], "sites_fractional": [["Si", 0.3934, 0.3241, 0.6196], ["Si", 0.5468, 0.3034, 0.4262], ["N", 0.0375, 0.3885, 0.9002], ["Si", 0.7145, 0.1425, 0.5521], ["N", 0.5989, 0.0529, 0.2858], ["N", 0.9694, 0.7921, 0.3513], ["O", 0.7524, 0.887, 0.0344], ["Si", 0.8881, 0.4575, 0.19], ["Si", 0.0289, 0.5319, 0.8679], ["O", 0.9546, 0.2157, 0.3257], ["Si", 0.6136, 0.9237, 0.3238], ["O", 0.7647, 0.9459, 0.8211], ["Si", 0.6176, 0.9008, 0.0694], ["N", 0.9604, 0.8355, 0.931], ["N", 0.5859, 0.8466, 0.6807], ["O", 0.5316, 0.8857, 0.4333], ["Si", 0.0543, 0.2959, 0.7874], ["O", 0.367, 0.6655, 0.0032], ["O", 0.686, 0.4934, 0.9054], ["Si", 0.9043, 0.2146, 0.1935], ["O", 0.7218, 0.2306, 0.6605], ["O", 0.1369, 0.9353, 0.7455], ["O", 0.3001, 0.0797, 0.7768], ["O", 0.2854, 0.5768, 0.8227], ["O", 0.4053, 0.2988, 0.1337], ["Si", 0.494, 0.7139, 0.9694], ["O", 0.2469, 0.1349, 0.1383], ["O", 0.9342, 0.5064, 0.3129], ["Si", 0.3064, 0.2232, 0.3938], ["O", 0.5369, 0.2379, 0.958], ["O", 0.2528, 0.5608, 0.5979], ["Si", 0.0596, 0.3496, 0.0387], ["Si", 0.9758, 0.7311, 0.4894], ["O", 0.9028, 0.0495, 0.965], ["O", 0.2655, 0.7837, 0.6128], ["Si", 0.7641, 0.5416, 0.7948], ["O", 0.8904, 0.5721, 0.8562], ["O", 0.8448, 0.1153, 0.5013], ["Si", 0.6364, 0.7058, 0.1962], ["Si", 0.9318, 0.2154, 0.4634], ["O", 0.747, 0.8927, 0.3683], ["O", 0.3061, 0.706, 0.2104], ["O", 0.8699, 0.3285, 0.5203], ["Si", 0.2405, 0.6525, 0.9284], ["N", 0.1078, 0.8383, 0.1407], ["Si", 0.25, 0.8298, 0.2025], ["O", 0.2389, 0.2915, 0.2897], ["Si", 0.4253, 0.0832, 0.7132], ["O", 0.6906, 0.6398, 0.7285], ["O", 0.5009, 0.3688, 0.5395], ["N", 0.2827, 0.2855, 0.522], ["N", 0.1413, 0.3574, 0.6904], ["O", 0.0523, 0.0051, 0.3233], ["Si", 0.8508, 0.9221, 0.9361], ["O", 0.1651, 0.9749, 0.5349], ["Si", 0.026, 0.1136, 0.974], ["O", 0.4439, 0.2284, 0.3689], ["O", 0.1997, 0.7844, 0.9297], ["O", 0.0908, 0.404, 0.4541], ["Si", 0.3309, 0.6678, 0.5682], ["Si", 0.5174, 0.4907, 0.2516], ["Si", 0.6504, 0.9664, 0.7424], ["Si", 0.5318, 0.3019, 0.0821], ["O", 0.4667, 0.6652, 0.6175], ["Si", 0.5192, 0.1012, 0.9443], ["Si", 0.2802, 0.0296, 0.0591], ["O", 0.5731, 0.6109, 0.2732], ["O", 0.0878, 0.5502, 0.7456], ["O", 0.5645, 0.4425, 0.1036], ["O", 0.8344, 0.3332, 0.1909], ["N", 0.2092, 0.8669, 0.3366], ["O", 0.6272, 0.242, 0.1612], ["O", 0.199, 0.3436, 0.0676], ["N", 0.1508, 0.0031, 0.9718], ["O", 0.0368, 0.611, 0.4879], ["N", 0.0883, 0.1634, 0.8481], ["O", 0.9245, 0.2726, 0.7348], ["O", 0.768, 0.7059, 0.2518], ["O", 0.3896, 0.0718, 0.9861], ["O", 0.0605, 0.2045, 0.5259], ["Si", 0.8209, 0.7796, 0.3586], ["N", 0.5406, 0.0475, 0.8115], ["Si", 0.6702, 0.5311, 0.0367], ["Si", 0.0892, 0.8501, 0.9907], ["Si", 0.2255, 0.4929, 0.7184], ["O", 0.8086, 0.1153, 0.1747], ["O", 0.6068, 0.0447, 0.052], ["O", 0.6528, 0.219, 0.451], ["Si", 0.2947, 0.6083, 0.3064], ["O", 0.116, 0.5931, 0.967], ["O", 0.3252, 0.9209, 0.1301], ["O", 0.7835, 0.5249, 0.1211], ["O", 0.447, 0.2102, 0.6772], ["O", 0.5191, 0.8495, 0.981], ["O", 0.5093, 0.6866, 0.8365], ["O", 0.7788, 0.4437, 0.7], ["O", 0.4229, 0.9971, 0.6033], ["O", 0.2681, 0.0943, 0.3819], ["Si", 0.2705, 0.2674, 0.1576], ["Si", 0.057, 0.5176, 0.3898], ["O", 0.3787, 0.5042, 0.2603], ["N", 0.5879, 0.8406, 0.2003], ["Si", 0.0624, 0.8724, 0.2786], ["N", 0.6538, 0.0244, 0.6028], ["Si", 0.5432, 0.9308, 0.5644], ["O", 0.0042, 0.4487, 0.1149], ["Si", 0.5653, 0.7088, 0.712], ["Si", 0.8232, 0.3245, 0.6538], ["Si", 0.1725, 0.0454, 0.82], ["Si", 0.1547, 0.8706, 0.6219], ["N", 0.6085, 0.6582, 0.0557], ["N", 0.0036, 0.2172, 0.0782], ["O", 0.3531, 0.4119, 0.715], ["O", 0.3418, 0.6587, 0.428], ["O", 0.5792, 0.3989, 0.3308], ["Si", 0.1795, 0.9936, 0.3986], ["O", 0.1634, 0.5591, 0.3091], ["O", 0.8321, 0.7196, 0.4867], ["Si", 0.1408, 0.3163, 0.5511], ["Si", 0.6673, 0.1155, 0.1872], ["O", 0.0338, 0.8043, 0.5921]]}, "run_times": ["r²SCAN and HSE06 on the channel's crystal in our DFT code (4 atoms): 11 s on 16 vCPUs (Intel Xeon).", "melt, quench and vibrations of the glass with PET-MAD, 6 runs (121 atoms): 1,526 to 1,768 s each on 4 vCPUs (Intel Xeon).", "r²SCAN relaxation of the glass in our DFT code, 6 runs (121 atoms): 119 to 493 s each on 16 vCPUs (AMD EPYC, Intel Xeon).", "levels of the glass in our DFT code, once with HSE06 and twice with dielectric-dependent PBE0, 6 runs (121 atoms): 172 to 542 s each on 16 vCPUs (AMD EPYC, Intel Xeon).", "melt and quench of the insulator on the channel with PET-MAD, 10 runs (303 atoms): 851 to 1,720 s each on 16 vCPUs (AMD EPYC, Intel Xeon).", "r²SCAN relaxation of the stack in our DFT code, 10 runs (393 atoms): 358 to 1,155 s each on 16 vCPUs (AMD EPYC, Intel Xeon)."]}